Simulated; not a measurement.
{"formula": "LaY2Cu", "space_group": "P4/mmm", "property": "plasma frequency and Fermi velocity", "method": {"name": "r²SCAN", "program": "The DFT code and BoltzTraP2 26.3.1", "known_error": "In our tests on 28 metals, its plasma frequencies missed the measured ones by 13% in the median and were mostly too high, most of all in the magnets Fe and FeSn, at 1.7 and 2.6 times the measured."}, "notes": ["BoltzTraP2 interpolated the bands from 1043 irreducible k-points. The sums over the Fermi surface are at 300 K, without spin–orbit coupling, averaged over magnetic domains. The plasma frequency is Drude's, unscreened. All electrons are taken to have one mean free path λ, which isn't calculated. Correlations that make electrons heavier are left out.", "These are the figures of the magnetic order that is given, and can change much with that order."], "caution": "The crystal's structure or ground state is in some doubt; see the notes after the results.", "structure": {"cell": {"a": 3.523, "c": 9.075}, "sites": [["La", "1a", 0, 0, 0], ["Y", "2h", 0.5, 0.5, 0.3163], ["Cu", "1b", 0, 0, 0.5]], "relaxed_in": "r²SCAN", "starting_structure": "a calculated one from the Alexandria database"}, "values": {"plasma_frequency_eV": 3.17, "rms_fermi_velocity_1e5_m_per_s": 3.14, "resistivity_times_mean_free_path_1e-16_ohm_m2": 16.5, "lowest_plasma_frequency_eV": 2.55, "highest_plasma_frequency_eV": 3.44, "resistivity_times_mean_free_path_along_best_axis_1e-16_ohm_m2": 14.6, "resistivity_times_mean_free_path_along_worst_axis_1e-16_ohm_m2": 22.4}, "ground_state": {"method": "r²SCAN", "program": "dft", "energy_above_hull_meV_per_atom": null, "magnetic_order": "antiferromagnetic"}, "notes_on_the_results": {"notes": ["The plasma frequency is 3.44 eV in the ab plane and 2.55 along c, with a root mean square of 3.17. On their own k-mesh, these sums have 1.10 states per eV and atom at the Fermi level.", "The resistivity times λ is 14.6 × 10⁻¹⁶ Ω m² in the ab plane and 22.4 along c, with a harmonic mean of 16.5.", "The remaining notes are on the crystal's structure and ground state.", "The spin density's absolute value adds up to 0.79 μB per formula unit, and the moments within atomic spheres, without their signs, to 0.15. Before it's relaxed, this state lies 3.0 meV per atom below the one without spin, and 3.0 on a finer k-mesh. DFT often gives a metal weak moments that the real one lacks, so this one's may not be real.", "In its magnetic order, a distortion strains the crystal by up to 0.5%, which is averaged out in the structure that is given.", "The energy above the hull has no value, since the competing phases weren't searched for spins that no one atom holds, which could lower them too."]}, "run_times": {"this_property": ["r²SCAN single point with band energies, 6 runs (8 atoms, 980 k-points, spin-polarised): from 3.3 min (bands at 320 k-points) to 8.1 min (bands at 420 k-points) on 4 vCPUs (Intel Xeon), summing to 34 min.", "r²SCAN single point with band energies, 2 runs (8 atoms, 980 k-points, spin-polarised): 2.7 min (bands at 521 k-points) and 3.0 min (bands at 522 k-points) on 16 vCPUs (Intel Xeon).", "BoltzTraP2, band interpolation and Boltzmann transport, 4 runs (8 atoms): from 6 s (14 bands, 69 irreducible k-points) to 15 s (16 bands, 1,043 irreducible k-points) on 4 vCPUs (AMD EPYC), summing to 36 s.", "Together these used 3.8 vCPU-hours."]}}